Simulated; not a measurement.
{"formula": "Bi5CuS8", "space_group": "C2", "property": "band gap under pressure", "method": {"name": "r²SCAN, from cells of slightly less and more volume with the shape and atoms relaxed, at 0 K", "program": "dft", "known_error": "In our tests of r²SCAN on nine mostly stiff crystals without moments, the gap's dE/d ln V was on average 1.0 eV from the measured one and its dE/dP 7 meV per GPa, though a soft crystal's error per GPa can be many times that."}, "notes": ["The remaining notes are on the crystal's structure and ground state.", "r²SCAN puts Cu's and Ag's filled d levels too high, so such a compound's gap is typically 0.6 to 1.1 eV too narrow, and can close.", "With spin–orbit coupling a gap in r²SCAN is usually too narrow, so it needn't be nearer the real one than the gap without."], "caution": "Some of these results are doubtful; see the notes after them.", "structure": {"cell": {"a": 13.155, "b": 4.054, "c": 14.283, "beta": 114.47}, "sites": [["Bi", "2a", 0, 0, 0], ["Bi", "4c", 0.1561, 0.5033, 0.8447], ["Bi", "4c", 0.2154, 0.5461, 0.3655], ["Cu", "2b", 0, 0.7221, 0.5], ["S", "4c", 0.0061, 0.9959, 0.8052], ["S", "4c", 0.1259, 1.0018, 0.4523], ["S", "4c", 0.1424, 0.5185, 0.6531], ["S", "4c", 0.1631, 0.4933, 0.0681]], "relaxed_in": "r²SCAN", "starting_structure": "a calculated one from the Materials Project"}, "values": {"gap_slope_with_pressure_meV_per_GPa": -19.2, "gap_slope_with_log_volume_eV": 0.83, "least_direct_gap_slope_with_log_volume_eV": 1.33, "hydrostatic_bulk_modulus_GPa": 43.4}, "ground_state": {"method": "r²SCAN", "program": "dft", "energy_above_hull_meV_per_atom": 11, "band_gap_eV": 0.27, "band_gap_with_spin_orbit_eV": 0.0, "magnetic_order": "none"}, "notes_on_the_results": {"notes": ["With 1% less and more volume (steps of 0.01 in ln V), and the shape and atoms relaxed, the pressure changes by +0.45 and −0.41 GPa, which is a bulk modulus of 43.4 GPa. Each 1% of volume changes a by 0.27%, b by 0.28% and c by 0.34%, and the angles too.", "The r²SCAN gap changes by −7 meV when squeezed and by +10 meV when stretched, so dE/d ln V is 0.83 eV and dE/dP is −19.2 meV per GPa.", "The least direct gap changes by −12 meV when squeezed and by +15 meV when stretched, so its dE/d ln V is 1.33 eV and its dE/dP is −30.8 meV per GPa.", "A slope of under 1 eV in the volume is within the method's error, so even its sign is unsure.", "Spin–orbit coupling closes the gap in r²SCAN, so these values, which leave it out, may be far off."]}, "run_times": {"this_property": ["r²SCAN relaxation in a fixed cell, 9 runs (14 atoms, 135 k-points): from 17 s (1 step) to 69 s (5 steps) on 16 vCPUs, summing to 6.2 min.", "r²SCAN single point with band energies, 3 runs (14 atoms, 100 k-points, bands at 140 k-points): 27 to 30 s each on 16 vCPUs (AMD EPYC), summing to 85 s.", "Together these used 2.0 vCPU-hours."]}}